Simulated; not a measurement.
{"formula": "Mn3In2O8", "space_group": "C2/m", "property": "magnetocrystalline anisotropy and orbital moments", "method": {"name": "r²SCAN with spin–orbit coupling, by second variation with a local stand-in for r²SCAN's exchange–correlation kernel in the spins' response", "program": "dft", "known_error": "On 20 ferromagnetic metals in our tests, given their measured structures and orders, it had the measured easy direction for 15 and the anisotropy constant within a factor of two for 10, but another order can reverse its sign."}, "notes": ["These values belong to the calculated collinear order, which may well not be the real one, and another order would have others.", "The finest k-mesh has 2,304 points, with 90 empty bands and a smearing of 0.1 eV.", "The remaining notes are on the crystal's structure and ground state.", "r²SCAN+U can choose the wrong magnetic order, or give one to a crystal that really has none."], "caution": "The crystal's structure or ground state is in some doubt; see the notes after the results.", "values": {"anisotropy_constant_MJ_per_m3": null}, "structure": {"cell": {"a": 10.628, "b": 6.017, "c": 4.926, "beta": 109.64}, "sites": [["Mn", "2a", 0, 0, 0], ["Mn", "4h", 0, 0.2572, 0.5], ["In", "4i", 0.2789, 0, 0.847], ["O", "4i", 0.1004, 0, 0.3999], ["O", "4i", 0.4007, 0, 0.592], ["O", "8j", 0.1195, 0.228, 0.8826]], "relaxed_in": "r²SCAN+U (U = 1.7 eV on Mn)", "starting_structure": "a calculated one from the Alexandria database"}, "ground_state": {"method": "r²SCAN+U", "program": "dft", "energy_above_hull_meV_per_atom": 60, "magnetic_order": "ferrimagnetic", "kind_of_order_is_decided_in_this_method": false}, "notes_on_the_results": {"notes": ["None of the figures below is given as a value, since it is an oxide or a halide that comes out as a metal, which is often false and then spoils the anisotropy.", "Spin–orbit coupling is added to the collinear state by second variation. In r²SCAN the spin moments within atomic spheres are Mn1 −3.21, Mn2 2.90, O2 0.04 μB. This calculation leaves out the U, so its moments and gap differ from the ground state's. The net spin moment gives μ₀M = 0.24 T.", "The easiest direction comes out as [1 0 −0.78]. Spins along b cost 0.012 meV per magnetic atom more, and along [0.29 0 1], the hardest, 0.579. The barrier between the first two is K = 0.039 MJ/m³, to within about 0.003 from the k-points and their smearing.", "Orbital moments within atomic spheres, in second variation, with the spins along [1 0 −0.78] and then along b, and positive where parallel to the atom's spin: Mn1 −0.016 and −0.018; Mn2 −0.018 and −0.016 μB.", "In the calculated order, spins are opposed in all of the Mn1–Mn2 pairs at 2.91 Å and in none of the Mn2–Mn2 pairs at 2.92 Å. An element's sites are numbered as they come in the structure. The real crystal's pattern can be another.", "The remaining notes are on the crystal's structure and ground state.", "Started from a learned potential's guess instead, DFT relaxes the crystal into another form, with space group C2/m and 12.04 Å³ per atom, which is 20 meV per atom lower, and which the energy above the hull doesn't count.", "The magnetic order is undecided, since the lowest states are too close to rank with confidence.", "The crystal comes out as a metal with its U, which suits insulators: a U favours moments, and an order of charges or orbitals that would open a gap can be missed."]}, "run_times": {"this_property": ["r²SCAN single point with force-theorem magnetic anisotropy, 2 runs (13 atoms, 288 k-points, spin-polarised): 56 s and 2.4 min (2,304-point k-mesh for the non-self-consistent bands) on 16 vCPUs (AMD EPYC).", "pymatgen, Ewald sums of magnetic dipoles: 2 s on 4 vCPUs (AMD EPYC).", "Together these used 54 vCPU-minutes."]}}